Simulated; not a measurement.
{"formula": "Sr7CaIr2O12", "space_group": "R32", "property": "effective masses", "method": {"name": "r²SCAN without spin–orbit coupling or phonons, as the bare bands' conductivity masses, averaged over each edge's carriers at 300 K", "program": "The DFT code and BoltzTraP2 26.3.1", "known_error": "We have no test on magnets or on bands as narrow as its electrons', whose masses depend strongly on the functional, and whose real carriers often hop as small polarons."}, "notes": ["A carrier's mass is the harmonic mean over directions.", "The distance to the next band is the least at one k-point, among the states within 0.1 eV of the edge.", "The masses are averaged over magnetic domains.", "A density-of-states mass is that of one band with both spins which would hold as many carriers.", "Spin–orbit coupling on its heavy atoms can change the masses markedly.", "The moments are held in their order, which a real crystal may have lost at 300 K. Another order, even of nearly the same energy, can halve or double a heavy mass.", "Coordinates of k are in the reciprocal axes of the conventional cell.", "The remaining notes are on the crystal's structure and ground state.", "The ground state's two gaps alone don't show whether spin–orbit coupling has inverted the bands.", "The magnetic orders were compared without spin–orbit coupling, which is strong on Ir, and can change which is lowest.", "r²SCAN can choose the wrong magnetic order, or give one to a crystal that really has none."], "caution": "Some of these results are doubtful; see the notes after them.", "structure": {"cell": {"a": 9.754, "c": 11.656}, "sites": [["Sr", "3a", 0, 0, 0], ["Sr", "9d", 0.3655, 0, 0], ["Sr", "9e", 0.6366, 0, 0.5], ["Ca", "3b", 0, 0, 0.5], ["Ir", "6c", 0, 0, 0.2536], ["O", "18f", 0.0251, 0.8442, 0.6434], ["O", "18f", 0.0255, 0.1833, 0.152]], "relaxed_in": "r²SCAN", "starting_structure": "a calculated one from the Materials Project"}, "values": {"electron_mass_mₑ": 5.1, "electron_masses_by_direction_mₑ": {"in the ab plane": 4.2, "along c": 8.8}, "electron_density_of_states_mass_mₑ": 4.1, "effective_density_of_conduction_states_at_300_K_per_cm3": 2.1e+20, "conduction_bottom_at": "near k = (0.37, 0, 0.59)", "distance_to_the_next_conduction_band_of_its_spin_eV": 0.01, "distance_to_the_conduction_bottom_of_the_other_spin_eV": 2.68, "hole_mass_mₑ": 2.6, "hole_masses_by_direction_mₑ": {"in the ab plane": 2.5, "along c": 2.8}, "hole_density_of_states_mass_mₑ": 3.5, "effective_density_of_valence_states_at_300_K_per_cm3": 1.6e+20, "valence_top_at": "near k = (0, 0.72, 0.53)", "distance_to_the_next_valence_band_of_its_spin_eV": 0.03, "distance_to_the_valence_top_of_the_other_spin_eV": 0.18}, "ground_state": {"method": "r²SCAN", "program": "dft", "energy_above_hull_meV_per_atom": 2, "magnetic_order": "ferromagnetic"}, "notes_on_the_results": {"notes": ["HSE06 puts the valence top at Γ, so the holes' masses may differ from these.", "The gap of these bands, 0.15 eV, is well under HSE06's, 1.38, but HSE06 can overstate the gaps of such compounds, so either may be the nearer.", "The real crystal may be a metal, without these band edges.", "The remaining notes are on the crystal's structure and ground state.", "A distortion to a lower symmetry strains the crystal by up to 0.8% and shifts atoms by up to 0.04 Å, which is averaged out in the structure that is given.", "Without a U, the gap in r²SCAN of a compound with moments on an open d shell can be several times too narrow."]}, "run_times": {"this_property": ["r²SCAN single point with band energies, 6 runs (22 atoms, 128 k-points, spin-polarised): from 38 s (bands at 2 k-points) to 2.1 min (bands at 320 k-points) on 16 vCPUs (AMD EPYC), summing to 9.2 min.", "BoltzTraP2, band interpolation and Boltzmann transport (22 atoms, 9 bands, 558 irreducible k-points): 5 s on 4 vCPUs (AMD EPYC).", "Together these used 2.4 vCPU-hours."]}}